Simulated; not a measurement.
{"formula": "Cu2CdIn2Se5", "space_group": "Cm", "property": "surface energy and work function", "of": {"face": "(3 1 2)", "terminations": ["Cu2CdIn2Se5, with Cu2CdIn2Se5 at 2.07 Å beneath it as cut", "Cu2CdIn2Se5, with Cu2CdIn2Se5 at 2.07 Å beneath it as cut"]}, "method": {"name": "r²SCAN+rVV10 on a slab", "program": "dft", "known_error": "In our r²SCAN tests, work functions were 0.2 eV too low on average and up to 0.7 (37 faces of 16 crystals), and five elements' mean surface energies within 21% of measurement; compounds' are untested."}, "notes": ["The surface stress is rough: in our test on one face of a metal, it went from 0.8 to 1.9 N/m with the mesh and the thickness.", "The slab's two sides end in the same planes, but their atoms may lie differently, so its energy and stress are their means, and any pair of numbers has one for each.", "The slab is bare and stoichiometric. A learned potential (PET-OMat) chose its cut and starting positions, from which r²SCAN+rVV10 relaxed it, with its middle held. A reconstruction may have been missed, and no other thickness was tried.", "The remaining notes are on the crystal's structure and ground state.", "r²SCAN+rVV10 puts Cu's and Ag's filled d levels too high, so such a compound's gap is typically 0.6 to 1.1 eV too narrow, and can close."], "caution": "Some of these results are doubtful; see the notes after them.", "structure": {"cell": {"a": 21.541, "b": 4.139, "c": 5.826, "beta": 105.61}, "sites": [["Cu", "2a", 0, 0, 0], ["Cu", "2a", 0.1914, 0, 0.1984], ["Cd", "2a", 0.4007, 0, 0.417], ["In", "2a", 0.5951, 0, 0.6087], ["In", "2a", 0.7939, 0, 0.8169], ["Se", "2a", 0.0953, 0, 0.3332], ["Se", "2a", 0.288, 0, 0.5324], ["Se", "2a", 0.4988, 0, 0.7927], ["Se", "2a", 0.6948, 0, 0.9895], ["Se", "2a", 0.9031, 0, 0.1385]], "relaxed_in": "r²SCAN+rVV10", "starting_structure": "a calculated one, made by putting other elements into a structure from the Materials Project or the Crystallography Open Database and relaxing it with the learned potential PET-OMat", "slab": {"atoms": 50, "thickness_A": 10.3, "surface_cell": {"a": 10.12, "b": 12.43, "gamma": 74.1}}}, "values": {"mean_surface_energy_J_per_m2": 0.53, "work_function_eV": null, "mean_tensile_surface_stress_averaged_over_directions_N_per_m": 0.3, "outer_atoms_move_out_from_slab_middle_A": [{"Se": {"least": -0.07, "greatest": 0.36}, "Cu": {"least": -0.69, "greatest": -0.53}, "In": {"least": -0.69, "greatest": -0.53}, "Cd": -0.46}, {"Se": {"least": -0.07, "greatest": 0.44}, "Cu": -0.6, "In": {"least": -0.64, "greatest": -0.51}, "Cd": -0.49}]}, "ground_state": {"method": "r²SCAN+rVV10", "program": "dft", "energy_above_hull_meV_per_atom": 11, "magnetic_order": "none"}, "notes_on_the_results": {"notes": ["The crystal has next to no gap, but the slab has one of 0.64 eV, and its Fermi level is taken at the middle of that. So its levels are unreliable, and aren't given as values.", "The cut breaks 3.3 Cu–Se (2.39 to 2.44 Å), 3.3 In–Se (2.58 to 2.64 Å) and 1.7 Cd–Se (2.60 to 2.64 Å) bonds per nm², for the two new faces together."]}, "run_times": {"this_property": ["The learned potential PET-OMat, first guess at the structure, which DFT may not use (10 atoms): 9 s on 4 vCPUs (AMD EPYC).", "The learned potential PET-OMat, screening and relaxations of candidate slabs, 3 runs (at most 112 atoms): from 55 s (1 face) to 3.3 min (14 faces) on 16 vCPUs, summing to 5.4 min.", "r²SCAN+rVV10 relaxation in a fixed cell, 5 runs (cell with vacuum): from 53 s (20 atoms, 63 k-points, 4 steps) to 7.6 min (60 atoms, 20 k-points, 8 steps) on 16 vCPUs (AMD EPYC), summing to 19 min.", "r²SCAN+rVV10 single point, 8 runs: from 75 s (20 atoms, 140 k-points, cell with vacuum) to 4.0 min (60 atoms, 35 k-points, cell with vacuum) on 16 vCPUs (AMD EPYC), summing to 19 min.", "r²SCAN+rVV10 single point with band energies (50 atoms, 30 k-points, bands at 14 k-points, cell with vacuum): 3.5 min on 16 vCPUs (AMD EPYC).", "Together these used 13 vCPU-hours.", "These runs were for 5 cuts of its faces together."]}}